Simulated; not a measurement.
{"formula": "RbK2PaF8", "space_group": "I-4m2", "property": "band gap", "method": {"name": "HSE06, without phonons or spin–orbit coupling, but for the values that name the coupling", "program": "dft", "known_error": "In our three tests on gaps that end in an empty f level, HSE06 without spin–orbit coupling lay 0 to 1.1 eV above the measured optical gap."}, "notes": ["The change that spin–orbit coupling makes to the gap is from HSE06 made self-consistent with it.", "Coordinates of k are in the reciprocal axes of the conventional cell.", "The remaining notes are on the crystal's structure and ground state.", "Few compounds of Pa have been made, so a missing competing phase is likelier than usual."], "structure": {"cell": {"a": 5.965, "c": 12.114}, "sites": [["Rb", "2a", 0, 0, 0], ["K", "2b", 0, 0, 0.5], ["K", "2c", 0, 0.5, 0.25], ["Pa", "2d", 0, 0.5, 0.75], ["F", "16j", 0.212, 0.2828, 0.6445]], "relaxed_in": "r²SCAN", "starting_structure": "a calculated one from the Alexandria database"}, "values": {"band_gap_eV": 6.74, "gap_type": "indirect, but nearly direct", "valence_top_at": "zone-boundary point k = (0, 0, 1)", "conduction_bottom_at": "Γ", "least_direct_gap_eV": 6.76, "least_direct_gap_at": "zone-boundary point k = (0, 0, 1)", "band_gap_with_spin_orbit_eV": 6.56, "gap_type_with_spin_orbit": "direct, or nearly so", "least_direct_gap_with_spin_orbit_eV": 6.56}, "ground_state": {"method": "r²SCAN", "program": "dft", "energy_above_hull_meV_per_atom": 6, "band_gap_eV": 5.05, "band_gap_with_spin_orbit_eV": 4.82, "magnetic_order": "none"}, "run_times": {"this_property": ["HSE06 single point with band energies, 2 runs (12 atoms): 29 s (16 k-points, bands at 1 k-point) and 60 s (32 k-points, bands at 5 k-points) on 16 vCPUs (Intel Xeon).", "HSE06+SOC single point with band energies (12 atoms, 16 k-points, bands at 1 k-point): 52 s on 16 vCPUs (AMD EPYC).", "Together these used 38 vCPU-minutes."]}}